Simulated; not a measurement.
{"formula": "C4H6FeO6", "space_group": "P2_12_12_1", "property": "magnetic ordering temperature, exchange couplings and magnons", "method": {"name": "r²SCAN+U+rVV10 (U = 2.5 eV on Fe) fit to collinear orders' energies, with a classical Monte Carlo", "program": "The DFT code and UppASD 6.0.2", "known_error": "On oxides and fluorides with a U it was mostly too low, and came within a quarter of the measured ordering temperature for 7 of 9 in our first test but only 1 of 11 in a second, where it gave 0.1 to 2 times the measured one, and it was far too high for a ferromagnetic iodide."}, "notes": ["These values belong to the calculated collinear order, which may well not be the real one, and another order would have others.", "The couplings are from the energies of collinear orders, with the relaxed crystal held. 15 runs were made, in cells of up to 136 atoms. The k-meshes have 8 to 27 points.", "The magnons are from linear spin-wave theory without anisotropy.", "The Curie–Weiss temperature is much rougher than an ordering temperature, and can have the wrong sign where couplings compete.", "A coupling's neighbours are the number of such pairs that an atom of its first site has, on average.", "With the same couplings, quantum spins S would have mean-field and Curie–Weiss temperatures (S + 1)/S times as large as these classical ones.", "With a U the couplings and magnons may still be too strong. Classical spins order too low, which can hide that in the temperature.", "The remaining notes are on the crystal's structure and ground state.", "In our tests on oxides, the gap in r²SCAN with a U missed measured ones by 0.5 eV on average, and was about as often too wide as too narrow.", "r²SCAN+U+rVV10 can choose the wrong magnetic order, or give one to a crystal that really has none."], "caution": "The crystal's structure or ground state is in some doubt; see the notes after the results.", "values": {"neel_temperature_K": 2.2, "mean_field_temperature_K": 4.4, "curie_weiss_temperature_K": 2.5, "model_keeps_the_order": true, "magnon_bandwidth_meV": 1.0, "fastest_magnon_speed_km_per_s": 0.17, "slowest_magnon_speed_km_per_s": 0.07, "mean_spins_with_what_they_induce_μB": {"Fe": 4.0}, "chief_couplings": [{"pair": "Fe–Fe", "distance_Å": 5.16, "neighbours": 2, "spins": "opposed", "J_meV": -0.04}, {"pair": "Fe–Fe", "distance_Å": 5.32, "neighbours": 2, "spins": "parallel", "J_meV": 0.46}, {"pair": "Fe–Fe", "distance_Å": 5.41, "neighbours": 2, "spins": "opposed", "J_meV": -0.06}, {"pair": "Fe–Fe", "distance_Å": 7.14, "neighbours": 2, "spins": "opposed", "J_meV": -0.02}, {"pair": "Fe–Fe", "distance_Å": 7.86, "neighbours": 2, "spins": "parallel", "J_meV": -0.01}, {"pair": "Fe–Fe", "distance_Å": 7.93, "neighbours": 2, "spins": "parallel", "J_meV": -0.01}]}, "structure": {"cell": {"a": 7.857, "b": 8.96, "c": 8.769}, "sites": [["Fe", "4a", 0.0988, 0.0741, 0.3878], ["H", "4a", -0.0044, 0.3394, 0.5328], ["H", "4a", 0.0304, 0.36, 0.3578], ["H", "4a", 0.0965, 0.213, 0.769], ["H", "4a", 0.1309, 0.2425, 0.9653], ["H", "4a", 0.1486, 0.4967, 0.7351], ["H", "4a", 0.2325, 0.5855, 0.9572], ["C", "4a", 0.0895, 0.4446, 0.8351], ["C", "4a", 0.1017, 0.9446, 0.693], ["C", "4a", 0.1525, 0.7228, 0.3189], ["C", "4a", 0.1585, 0.2865, 0.8515], ["O", "4a", 0.077, 0.3147, 0.451], ["O", "4a", 0.0783, 0.8466, 0.3265], ["O", "4a", 0.0783, 0.604, 0.279], ["O", "4a", 0.1241, 0.5313, 0.9666], ["O", "4a", 0.1507, 0.885, 0.8172], ["O", "4a", 0.1996, 0.0044, 0.5988]], "relaxed_in": "r²SCAN+U+rVV10 (U = 2.5 eV on Fe)", "starting_structure": "a measured one from the Crystallography Open Database"}, "ground_state": {"method": "r²SCAN+U+rVV10", "program": "dft", "energy_above_hull_meV_per_atom": 116, "magnetic_order": "antiferromagnetic", "kind_of_order_is_decided_in_this_method": false}, "notes_on_the_results": {"notes": ["They are fitted to E = −Σ J e·e over pairs of unit vectors, so a positive J favours parallel spins. There are 7 couplings, out to 7.9 Å, which take in those of longer bonds. Of the couplings, 1 is too small to tell from none, and taken as none. The fit misses the energies by 0.00 meV per spin, where those energies span 1.0 meV per spin.", "All of one atom's couplings add up to: Fe +1.14 meV. In such a sum each counts as positive where it favours this order. In the model, parallel spins lie 0.24 meV per spin above this order, with the structure held.", "In the model this order is stable against every small turn, so no spiral, canting or other order lies lower.", "The remaining notes are on the crystal's structure and ground state.", "The magnetic order is undecided, since the lowest states are too close to rank with confidence.", "The gap depends on the order: in r²SCAN+U+rVV10 and on the same k-points, another state, with a net moment of 4.0 μB per formula unit, has a gap that is 0.10 eV narrower."]}, "run_times": {"this_property": ["r²SCAN+U+rVV10 single point, 15 runs (spin-polarised): from 38 s (68 atoms, 3×3×3 k-mesh) to 66 s (136 atoms, 8 k-points) on 16 vCPUs (AMD EPYC), summing to 12 min.", "UppASD, classical Heisenberg Monte Carlo temperature scan with the model's ground state and spin waves (4 spins and 24 couplings per cell, supercells of some thousands of spins): 19 s on 16 vCPUs (AMD EPYC).", "Together these used 3.4 vCPU-hours."]}}